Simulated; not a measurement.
{"material": "amorphous SiO₂/largely crystalline HfO₂ with an oxide layer of 50% Cs and 50% Tl", "family": "dipole layers between amorphous silica and largely crystalline hafnia", "design": {"dopant": "Tl", "codopant": "Cs", "share": 50}, "added_cations_1e14_per_cm2": {"Cs": 3.63, "Tl": 3.63}, "method": "Learned potentials made this structure. NEP89 quenched the two films, and PET-MAD relaxed them, and then, with every mass set to 25 u, melted the middle of the stack at 5000 K, held it at 3200 K for 4.5 ps, cooled it to 1400 K in 9 ps and then to 100 K, and relaxed it. r²SCAN at 500 eV (PAW, Γ point, dipole correction) then relaxed it for up to 12 steps, towards 0.12 eV/Å. Atoms tagged 0 stayed where the potentials put them, and those tagged 2 moved as one body. The undoped stacks' and crystalline oxides' values were calculated beforehand in the DFT code, with the same PAW files. A threshold shift is the vacuum step of a blank, which is the same stack with a layer of HfO₂, less this stack's.", "check_against_measurements": "This method missed its check: for six elements, differences between mean shifts were 0.32 V off, where 0.25 was allowed and predicting no change gives 0.44. That supports a large change's direction, and not its size. The other quantities are unchecked. No measured shift was compared for Cs. No measured shift was compared for Tl.", "limits": "There is no silicon channel, gate metal or fixed charge, and the layer was put at the interface by hand. The potentials have no explicit long-range electrostatics. PET-MAD's energies favour large dipoles more than r²SCAN's do, so it probably exaggerates differences between layers. The slab's free faces can set its gap. The melt's height is fixed by an assumed volume for each oxide, which the added thickness mostly repeats.", "note": "This is one small glass. Its step scatters from glass to glass by 0.6 to 1.2 V, depending on the layer, so only the mean of many is a prediction. A state's shares are as the DFT code divides it among the atoms, and another division would give other shares.", "zero_of_the_shifts": "The blank only adds HfO₂ to HfO₂, which should shift nothing, yet its vacuum step lies 0.26 ± 0.05 V from that of the stack with no layer, for an unknown cause. So the zero of these shifts is unsure by about that much, and those from the blank were mostly more negative than the measured ones.", "threshold_shift_of_all_cells_V": {"mean": -1.722, "standard_error": 0.103, "cells": 122, "mean_from_the_stack_with_no_layer": -1.457}, "r2SCAN": {"vacuum_step_hafnia_less_silica_eV": 1.018, "slab_gap_eV": 2.289, "highest_filled_state_shares": {"O": 0.54, "Si": 0.0, "Hf": 0.05, "Tl": 0.4, "Cs": 0.02}, "lowest_empty_state_shares": {"O": 0.69, "Si": 0.24, "Hf": 0.0, "Tl": 0.05, "Cs": 0.03}, "threshold_shift_V": -2.698, "largest_force_left_eV_per_angstrom": 0.083, "dopants": {"Cs": {"effective_coordination_number": 4.98, "oxygen_bond_angstrom": 3.048, "share_of_its_oxygens_on_Si": 0.58, "share_of_its_oxygens_on_Hf": 0.53}, "Tl": {"effective_coordination_number": 3.03, "oxygen_bond_angstrom": 2.623, "share_of_its_oxygens_on_Si": 0.31, "share_of_its_oxygens_on_Hf": 0.85}}, "Si_O_Si_bridges": 46, "oxygens_on_one_Si": 4, "O_O_bonds": 0}, "structure_from_the_learned_potentials": {"cell_angstrom": [10.5, 10.5, 30.0], "elements": "O O Si O O Si O Si Si O O O Si O O O O O O O O O O Si O O O O O Si Si O Si Si O O O O Si O O O O Si Si O Si Si Si O O Si Si O Si O O O Si O O O Si O Si O O Si O O O Si O O Hf O O O Hf O Hf O O O O O O Hf O O Hf O O O O O Hf O Hf O Hf O Hf O Hf Hf O Hf Hf Hf O Hf O O Hf O O Hf O Hf O Hf O O O O O O O O Hf Hf O Hf O O O O Hf O Hf O O O O O Tl Tl Cs Cs Tl O Cs Cs Tl O", "tags": "101110010000011110111100011001100101111000100010100000101101001000011010121221211211122112111121122211222212222121212122112212211112111222211212111111111111", "positions_angstrom": [[6.424, 6.71, 10.889], [4.267, 9.809, 8.808], [1.794, 1.737, 11.175], [1.829, 5.917, 14.638], [0.566, 2.186, 10.192], [1.011, 0.326, 6.761], [6.202, 9.382, 6.887], [9.241, 9.628, 11.761], [4.406, 6.244, 7.229], [1.91, 1.123, 5.659], [3.037, 5.492, 7.62], [6.726, 3.792, 5.2], [10.164, 8.204, 6.648], [1.002, 6.721, 10.229], [9.249, 10.489, 13.139], [1.035, 1.127, 12.472], [10.112, 2.303, 14.461], [7.624, 4.59, 7.618], [2.28, 8.841, 10.224], [6.205, 6.41, 14.935], [2.002, 5.184, 12.077], [2.778, 0.776, 10.362], [8.337, 10.475, 7.878], [10.288, 6.881, 9.189], [7.386, 8.302, 8.926], [2.081, 4.154, 9.434], [7.861, 8.791, 11.54], [5.408, 3.419, 7.481], [9.9, 5.67, 8.183], [1.376, 7.985, 11.209], [5.78, 5.235, 11.086], [10.489, 1.35, 7.466], [3.357, 1.663, 6.186], [2.765, 4.384, 10.89], [8.288, 2.269, 6.546], [9.155, 2.27, 11.93], [2.108, 7.669, 12.585], [2.831, 2.91, 11.577], [7.617, 7.664, 10.373], [9.252, 4.658, 5.696], [2.946, 2.609, 7.467], [0.332, 9.541, 6.035], [4.211, 5.085, 10.75], [2.288, 4.052, 7.795], [7.985, 3.82, 6.228], [8.599, 2.178, 9.182], [9.53, 1.741, 10.439], [4.647, 9.438, 7.267], [2.768, 10.061, 9.325], [0.233, 6.815, 6.013], [1.908, 10.267, 7.985], [6.268, 4.406, 8.471], [8.918, 1.454, 7.784], [4.84, 5.424, 5.863], [2.52, 6.235, 13.255], [10.433, 8.205, 8.262], [4.14, 6.356, 13.243], [6.496, 4.15, 10.06], [7.622, 9.087, 7.541], [8.996, 6.836, 10.212], [4.16, 0.255, 6.414], [5.475, 5.844, 8.438], [10.047, 1.468, 13.168], [4.175, 7.852, 7.02], [10.364, 5.351, 6.651], [8.543, 8.26, 6.488], [1.026, 4.237, 6.794], [5.319, 5.491, 13.95], [6.108, 4.818, 12.634], [4.233, 2.712, 5.27], [9.414, 0.127, 10.498], [5.255, 3.833, 5.885], [0.434, 6.154, 18.919], [6.689, 0.69, 24.74], [7.037, 2.23, 20.453], [6.692, 4.189, 24.75], [1.437, 0.688, 24.741], [0.276, 2.458, 18.747], [2.733, 9.43, 24.372], [8.079, 0.514, 20.609], [6.97, 5.813, 20.714], [9.459, 2.438, 22.981], [5.129, 2.481, 19.569], [2.536, 0.987, 20.154], [7.415, 2.007, 18.503], [9.13, 7.69, 24.793], [6.737, 5.936, 22.788], [4.571, 7.669, 19.262], [5.802, 9.369, 19.075], [6.734, 9.44, 22.783], [1.405, 5.758, 20.627], [7.924, 4.112, 20.38], [8.757, 7.88, 17.468], [5.555, 0.53, 21.117], [6.738, 2.446, 22.786], [3.22, 9.113, 19.668], [1.039, 2.422, 20.471], [1.485, 5.934, 22.788], [2.736, 2.434, 24.374], [6.689, 7.691, 24.742], [5.354, 5.487, 16.712], [5.798, 5.878, 19.021], [7.985, 9.436, 24.367], [4.205, 9.432, 22.981], [0.071, 0.688, 23.267], [7.986, 2.436, 24.371], [4.36, 7.241, 17.292], [7.986, 5.936, 24.373], [2.734, 5.931, 24.376], [0.071, 7.686, 23.267], [3.879, 7.684, 24.798], [5.972, 2.414, 17.204], [3.884, 4.182, 24.8], [4.5, 0.952, 17.523], [5.32, 7.684, 23.271], [4.205, 4.076, 17.578], [4.208, 5.934, 22.988], [4.327, 0.484, 19.391], [1.437, 7.683, 24.743], [0.074, 4.187, 23.271], [0.176, 4.23, 21.175], [1.445, 9.664, 20.593], [9.13, 0.684, 24.792], [9.457, 9.438, 22.975], [5.465, 4.447, 21.21], [3.878, 0.678, 24.794], [1.488, 2.444, 22.787], [8.134, 7.614, 20.385], [0.564, 7.695, 21.088], [2.481, 3.898, 20.26], [6.983, 9.422, 20.728], [5.325, 4.186, 23.275], [6.627, 1.543, 15.686], [4.256, 4.341, 19.595], [0.243, 0.663, 21.209], [4.21, 2.436, 22.987], [1.484, 9.435, 22.784], [9.133, 4.185, 24.794], [5.319, 0.684, 23.268], [5.602, 7.632, 21.124], [9.745, 7.744, 19.111], [1.441, 4.186, 24.749], [6.851, 4.31, 16.911], [9.458, 5.937, 22.984], [0.337, 9.363, 18.999], [4.674, 4.426, 14.971], [1.886, 7.502, 16.632], [2.073, 3.456, 15.831], [9.441, 0.571, 16.886], [6.114, 1.781, 13.038], [8.833, 6.296, 15.867], [3.254, 6.258, 19.92], [9.556, 5.064, 12.717], [6.0, 9.309, 15.904], [9.287, 4.096, 18.157], [10.486, 8.631, 11.697]]}, "structure_after_r2SCAN": {"cell_angstrom": [10.5, 10.5, 30.0], "elements": "O O Si O O Si O Si Si O O O Si O O O O O O O O O O Si O O O O O Si Si O Si Si O O O O Si O O O O Si Si O Si Si Si O O Si Si O Si O O O Si O O O Si O Si O O Si O O O Si O O Hf O O O Hf O Hf O O O O O O Hf O O Hf O O O O O Hf O Hf O Hf O Hf O Hf Hf O Hf Hf Hf O Hf O O Hf O O Hf O Hf O Hf O O O O O O O O Hf Hf O Hf O O O O Hf O Hf O O O O O Tl Tl Cs Cs Tl O Cs Cs Tl O", "tags": "101110010000011110111100011001100101111000100010100000101101001000011010121221211211122112111121122211222212222121212122112212211112111222211212111111111111", "positions_angstrom": [[6.446, 6.634, 10.913], [4.267, 9.809, 8.808], [1.787, 1.726, 11.183], [1.521, 5.829, 14.555], [0.559, 2.168, 10.194], [1.011, 0.326, 6.761], [6.202, 9.382, 6.887], [9.278, 9.594, 11.737], [4.406, 6.244, 7.229], [1.91, 1.123, 5.659], [3.037, 5.492, 7.62], [6.726, 3.792, 5.2], [10.164, 8.204, 6.648], [1.008, 6.682, 10.201], [9.293, 10.44, 13.115], [1.048, 1.165, 12.506], [10.069, 2.203, 14.526], [7.624, 4.59, 7.618], [2.358, 8.73, 10.172], [6.126, 5.647, 15.123], [1.922, 5.101, 12.048], [2.718, 0.696, 10.39], [8.337, 10.475, 7.878], [10.288, 6.881, 9.189], [7.386, 8.302, 8.926], [2.056, 4.146, 9.411], [7.904, 8.734, 11.54], [5.408, 3.419, 7.481], [9.9, 5.67, 8.183], [1.432, 7.923, 11.192], [5.729, 5.173, 11.107], [10.489, 1.35, 7.466], [3.357, 1.663, 6.186], [2.744, 4.372, 10.871], [8.288, 2.269, 6.546], [9.164, 2.251, 11.954], [2.183, 7.564, 12.541], [2.875, 2.878, 11.494], [7.61, 7.623, 10.374], [9.252, 4.658, 5.696], [2.946, 2.609, 7.467], [0.332, 9.541, 6.035], [4.161, 5.136, 10.718], [2.288, 4.052, 7.795], [7.985, 3.82, 6.228], [8.599, 2.178, 9.182], [9.521, 1.733, 10.458], [4.647, 9.438, 7.267], [2.76, 10.016, 9.332], [0.233, 6.815, 6.013], [1.908, 10.267, 7.985], [6.268, 4.406, 8.471], [8.918, 1.454, 7.784], [4.84, 5.424, 5.863], [2.404, 6.108, 13.289], [10.433, 8.205, 8.262], [4.022, 6.102, 13.455], [6.446, 4.114, 10.047], [7.622, 9.087, 7.541], [8.992, 6.813, 10.186], [4.16, 0.255, 6.414], [5.475, 5.844, 8.438], [10.041, 1.433, 13.188], [4.175, 7.852, 7.02], [10.364, 5.351, 6.651], [8.543, 8.26, 6.488], [1.026, 4.237, 6.794], [5.131, 5.046, 14.026], [5.96, 4.632, 12.612], [4.233, 2.712, 5.27], [9.396, 0.116, 10.484], [5.255, 3.833, 5.885], [0.388, 5.047, 18.981], [6.569, -0.453, 24.828], [6.889, 1.093, 20.568], [6.572, 3.046, 24.838], [1.318, -0.455, 24.828], [0.099, 1.315, 18.882], [2.614, 8.287, 24.459], [7.939, -0.618, 20.653], [6.831, 4.689, 20.808], [9.34, 1.294, 23.068], [5.007, 1.358, 19.651], [2.409, -0.163, 20.23], [7.311, 0.998, 18.589], [9.011, 6.546, 24.88], [6.618, 4.793, 22.876], [4.441, 6.54, 19.382], [5.676, 8.234, 19.19], [6.614, 8.296, 22.87], [1.303, 4.624, 20.708], [7.783, 2.972, 20.568], [8.697, 6.715, 17.53], [5.433, -0.592, 21.205], [6.618, 1.303, 22.874], [3.077, 7.978, 19.718], [0.939, 1.28, 20.577], [1.366, 4.791, 22.876], [2.616, 1.29, 24.462], [6.57, 6.548, 24.829], [5.175, 4.469, 16.753], [5.681, 4.759, 19.068], [7.866, 8.293, 24.454], [4.086, 8.289, 23.068], [-0.048, -0.456, 23.354], [7.867, 1.292, 24.458], [4.186, 6.186, 17.399], [7.866, 4.793, 24.461], [2.615, 4.788, 24.463], [-0.049, 6.543, 23.355], [3.76, 6.54, 24.886], [5.827, 1.372, 17.318], [3.764, 3.039, 24.888], [4.42, -0.166, 17.632], [5.2, 6.541, 23.358], [4.136, 2.962, 17.589], [4.089, 4.791, 23.075], [4.207, -0.651, 19.488], [1.318, 6.54, 24.831], [-0.045, 3.044, 23.358], [0.076, 3.095, 21.257], [1.315, 8.521, 20.688], [9.011, -0.459, 24.879], [9.338, 8.295, 23.063], [5.304, 3.334, 21.28], [3.759, -0.465, 24.881], [1.369, 1.3, 22.875], [8.005, 6.475, 20.442], [0.429, 6.557, 21.171], [2.351, 2.761, 20.255], [6.877, 8.276, 20.824], [5.205, 3.043, 23.362], [6.454, 0.567, 15.745], [4.135, 3.218, 19.646], [0.123, -0.482, 21.293], [4.091, 1.293, 23.075], [1.364, 8.292, 22.872], [9.014, 3.042, 24.882], [5.2, -0.459, 23.356], [5.486, 6.49, 21.215], [9.647, 6.587, 19.183], [1.322, 3.043, 24.836], [6.682, 3.276, 16.821], [9.339, 4.794, 23.072], [0.225, 8.224, 19.067], [4.41, 3.845, 14.825], [1.957, 7.23, 16.788], [1.485, 3.363, 15.922], [9.408, -0.441, 17.015], [6.006, 1.491, 13.303], [8.659, 4.892, 16.084], [3.169, 5.119, 20.064], [9.454, 5.156, 12.764], [6.149, 8.309, 16.2], [9.12, 2.964, 18.427], [10.555, 8.632, 11.636]]}, "run_times": ["melt and quench of 2 cells with the learned potential PET-MAD, 64 runs (156 atoms): 1,880 to 4,487 s each on 4 vCPUs (AMD EPYC, Intel Xeon).", "r²SCAN relaxation, 124 runs (156 atoms): 123 to 1,184 s each on 16 vCPUs (AMD EPYC, Intel Xeon).", "HSE06 single point, 4 runs (156 atoms): 455 to 1,571 s each on 16 vCPUs (AMD EPYC, Intel Xeon)."]}